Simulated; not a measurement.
{"material": "a (110) superlattice of perovskite BaTiO₃ and BaZrO₃, with 3 and 1 planes of cations in turn, stress-free", "wanted": "its permittivity, soft modes and gap, as a capacitor's dielectric", "series": ["a (hkl) superlattice of perovskite BaTiO₃ and BaZrO₃, with 3 and 1 planes of cations in turn, stress-free: the layers' plane changes", "a (110) superlattice of perovskite BaTiO₃ and BaZrO₃, stress-free: the number of planes of each changes", "a (110) superlattice of perovskite BaTiO₃ and another oxide, with 3 and 1 planes of cations in turn, stress-free: that oxide changes"], "method": "Plane-wave PAW DFT in VASP 6.6.1 (a patched build, r10), at 0 K and without spin, in a neutral periodic cell, Ba₈Ti₆Zr₂O₂₄. It has a cutoff of 600 eV, mostly the GW potentials, a correction for Pulay stress, and 8 k-points, moved a quarter of a step off Γ. The learned potential PET-MAD searched for distortions from 34 shaken starts, and PBEsol relaxed its lowest 3 minima and went on from the lowest. Each functional relaxed the atoms and the lattice itself, and went on downhill wherever a vibration at Γ was unstable, alone or with a strain, whose stiffness was taken from the learned potential. So only distortions with this cell's period were tried. Force constants are by central differences: along all 117 directions in PBEsol, and along the soft and polar ones (18 in r²SCAN+rVV10 and 19 in the LDA) in the others, with PBEsol's between the rest. Optical permittivities and Born charges are by perturbation theory, which VASP doesn't have for meta-GGAs. So each permittivity that is labelled r²SCAN+rVV10 has that functional's structure and forces, but PBEsol's optical part and Born charges on that structure. For fields of 1 MV/cm, the atoms are relaxed at fixed strain under the field's forces on their zero-field Born charges, with the symmetry that the field leaves. Gaps are on a finer mesh through Γ. A hybrid's is for the r²SCAN+rVV10 structure, as PBEsol's gap there plus the hybrid's change from it on a coarse mesh. The dielectric-dependent hybrid is PBE0 with its share of exact exchange set to 1 over PBEsol's mean optical permittivity there.", "definitions": "Permittivities are relative and at fixed strain, for one domain with classical ions at 0 K, and have no part from moving walls, hopping defects or carriers. a, b and c are the conventional axes of the ideal perovskite structure, as this cell deforms them. Where it shears them, values along a, b and c are along the three perpendicular directions that lie nearest to them. A mean is a third of the trace. A numerical range is for every force constant being 0.1 eV/Å² stiffer or softer, and a permittivity is given as over a value where a direction that carries a dipole is too flat to resolve. The permittivity between two fields is the change in electric displacement over the change in field, each applied to the relaxed cell. An axis's soft mode is the lowest transverse vibration that gives at least a tenth of the ions' permittivity along it, or else the one that gives most. Where several give about a tenth, a slight change in the forces can change which that is. A negative frequency is an imaginary one. A polar distortion is one that allows a polarisation which the ions on their ideal sites wouldn't, and may be only a dopant's off-centring. Shifts are from the nearest ideal sites, less the anions' mean shift. Their polarisation has no part from the electrons, and includes that of the atoms that move around a dopant or vacancy, which isn't ferroelectricity. Space groups hold within 0.012 Å, and coordinations are Hoppe's effective ones. A cell's framework is the bonds of the cations on Ti's sites, up to 1.3 times each one's mean length. The cell counts as its phase while it keeps most of the ideal framework's bonds, gains few others, and keeps roughly its shape, so it may be tilted, distorted, or rebuilt around a dopant.", "known_errors": ["Against measurements, where the first method is judged by marks that were set beforehand. In these checks alone, a cell with any polar distortion counts as having a 1/ε of 0, since none of the measured crystals is ferroelectric.", "1/ε of titanates and KTaO₃ at room temperature, in r²SCAN+rVV10, PBEsol and the LDA: 5 values are off by a mean 46%, 61% and 32%, or with signs −43%, −61% and −12% (mark 20%). That misses. Scored again afterwards, with each polar cell's own permittivity: 5 values are off by a mean 36%, 42% and 32%, or with signs −33%, −41% and −12%.", "1/ε of rutile, titanates and BaZrO₃ under 50 K, in r²SCAN+rVV10, PBEsol and the LDA: 6 values are off by a mean 32%, 49% and 31%, or with signs −27%, −49% and −2.7% (mark 20%). That misses.", "1/ε between undoped oxides or their axes, in r²SCAN+rVV10, PBEsol and the LDA: 20 changes are off by 23%, 24% and 26% of their mean size (mark 50%); the sign is right in 20, 20 and 20 of 20 (mark 80%). That passes. Scored again afterwards, with each polar cell's own permittivity: 20 changes are off by 24%, 26% and 26% of their mean size; the sign is right in 20, 19 and 20 of 20.", "Whether a crystal, alloy or strained film is ferroelectric when cold, in r²SCAN+rVV10, PBEsol and the LDA: it's right in 17, 15 and 17 of 19 (mark 80%). That passes.", "SrTiO₃'s permittivity between ±1 MV/cm at room temperature, from a fit that is probably extrapolated, and which of two directions in rutile a field lowers more, in r²SCAN+rVV10, PBEsol and the LDA: 1 value is off by 39%, 54% and 17%, or with signs 39%, 54% and 17% (mark 30%); the sign is right in 1, 1 and 1 of 1 (mark 100%). That misses.", "Undoped oxides' soft modes at room temperature, in r²SCAN+rVV10, PBEsol and the LDA: 11 values are off by a mean 17%, 27% and 15%, or with signs −14%, −27% and −9% (mark 15%). That misses.", "Undoped oxides' lattice constants at room temperature, in r²SCAN+rVV10, PBEsol and the LDA: 12 values are off by a mean 0.2%, 0.3% and 1.2%, or with signs −0.2%, −0.3% and −1.2% (mark 0.5%). That passes.", "Undoped oxides' optical permittivity, which for the first method is PBEsol's on its structure, in r²SCAN+rVV10, PBEsol and the LDA: 7 values are off by a mean 15%, 16% and 15%, or with signs 15%, 16% and 15% (mark 10%). That misses.", "Undoped oxides' gaps, mostly optical ones, in HSE06, the dielectric-dependent hybrid, r²SCAN+rVV10, PBEsol and the LDA: 18 values are off by a mean 8%, 6%, 29%, 42% and 40%, or with signs −2.6%, 3.0%, −29%, −42% and −40% (mark 10%); 11 changes are off by 38%, 20%, 38%, 48% and 43% of their mean size (mark 50%); the sign is right in 10, 11, 10, 9 and 10 of 11 (mark 80%). That passes.", "No superlattice has a check against measurements.", "A ferroelectric cell's permittivity is that of one frozen domain. So a dopant or strain that makes it more polar can lower it here, and yet raise it at room temperature, by bringing the Curie point nearer. No such permittivity has a check against measurements.", "A finer k-mesh moved a soft mode's force constant by up to 0.1 eV/Å² in rutile, anatase and SrTiO₃, which is about 3% of a permittivity of 100, and 30% of one of 1,000. Equivalent axes can differ by as much. Four cases were repeated whole on finer meshes, which moved their gaps by under 1%.", "In the first 63 repeats in Quantum ESPRESSO, with other potentials, PBEsol's 1/ε differed by a median 3%. Soft crystals differed more: KTaO₃'s permittivity was about 330 here and 2,500 there, and BaO's 109 and 75.", "The learned potential slightly favours polar forms. Of the first 135 cells that were searched again from another seed, two ended lower, by 1 and 4 meV per formula unit. "], "doubts": ["Some of these results are doubtful; see the notes after them."], "static_permittivity_normal_to_the_layers": {"r²SCAN+rVV10": 145, "PBEsol": 161, "LDA": 122}, "static_permittivity_along_a_b_c": {"r²SCAN+rVV10": [184, 184, 22.9], "PBEsol": [195, 195, 25.5], "LDA": [132, 132, 26.3]}, "mean_static_permittivity": {"r²SCAN+rVV10": 130, "PBEsol": 138, "LDA": 97.1}, "principal_static_permittivities": {"r²SCAN+rVV10": [22.9, 145, 224], "PBEsol": [25.5, 161, 229], "LDA": [26.3, 122, 143]}, "optical_permittivity_along_a_b_c": {"PBEsol on the r²SCAN+rVV10 structure": [5.87, 5.87, 5.24], "PBEsol": [5.88, 5.88, 5.27], "LDA": [5.94, 5.94, 5.39]}, "normal to the layers": {"static_permittivity's_numerical_range": {"r²SCAN+rVV10": [136, 154], "PBEsol": [150, 174], "LDA": [115, 128]}, "permittivity_between_fields_of_±1_MV_per_cm": {"r²SCAN+rVV10": 122, "PBEsol": 132, "LDA": 110}, "polarisation_gained_in_each_field_uC_per_cm2": {"r²SCAN+rVV10": [10.75, 10.75], "PBEsol": [11.56, 11.56], "LDA": [9.69, 9.69]}, "energy_stored_in_each_field_J_per_cm3": {"r²SCAN+rVV10": [4.92, 4.92], "PBEsol": [5.21, 5.21], "LDA": [4.64, 4.64]}}, "soft_mode_along_a_b_c_per_cm": {"r²SCAN+rVV10": [83, 83, 152], "PBEsol": [81, 81, 142], "LDA": [123, 123, 150]}, "its_share_of_the_ions'_permittivity": {"r²SCAN+rVV10": [0.12, 0.12, 0.22], "PBEsol": [0.11, 0.11, 0.38], "LDA": [0.51, 0.51, 0.3]}, "the_cell's_lowest_and_highest_optical_vibration_per_cm": {"PBEsol": [81, 798]}, "gap_eV": {"r²SCAN+rVV10": 2.49, "PBEsol": 2.08, "LDA": 2.07, "HSE06": 3.61, "dielectric-dependent hybrid": 3.68}, "dielectric-dependent_hybrid's_share_of_exact_exchange": 0.177, "space_group": {"r²SCAN+rVV10": "Pmm2, with a polar distortion", "PBEsol": "Pmm2, with a polar distortion", "LDA": "Pmm2, with a polar distortion"}, "a_b_c_A": {"r²SCAN+rVV10": [4.013, 4.013, 4.146], "PBEsol": [4.0, 4.0, 4.131], "LDA": [3.971, 3.971, 4.076]}, "angles_deg": {"r²SCAN+rVV10": [90.0, 90.0, 90.0], "PBEsol": [90.0, 90.0, 90.0], "LDA": [90.0, 90.0, 90.0]}, "volume_per_formula_unit_A3": {"r²SCAN+rVV10": 66.77, "PBEsol": 66.11, "LDA": 64.28}, "mean_polar_shift_of_Ti_along_a_b_c_A": {"r²SCAN+rVV10": [0.0, 0.0, -0.196], "PBEsol": [0.0, 0.0, -0.195], "LDA": [0.0, 0.0, -0.173]}, "polarisation_of_the_ions'_shifts_by_formal_charges_uC_per_cm2": {"r²SCAN+rVV10": 20.4, "PBEsol": 21.0, "LDA": 18.8}, "mean_angle_at_the_anions_that_join_octahedra_deg": {"r²SCAN+rVV10": 174.4, "PBEsol": 174.3, "LDA": 174.9}, "what_explains_them_in_r²SCAN+rVV10": {"by_element": {"Ba": {"mean_bond_A": 2.863, "shortest_bond_A": 2.776, "coordination": 11.8, "largest_shift_A": 0.12, "mean_PBEsol_born_charge_along_a_b_c_e": [2.74, 2.74, 2.86]}, "Ti": {"mean_bond_A": 1.947, "shortest_bond_A": 1.814, "coordination": 5.1, "largest_shift_A": 0.21, "mean_PBEsol_born_charge_along_a_b_c_e": [6.59, 6.59, 5.09]}, "Zr": {"mean_bond_A": 2.089, "shortest_bond_A": 2.059, "coordination": 6.0, "largest_shift_A": 0.06, "mean_PBEsol_born_charge_along_a_b_c_e": [6.82, 6.82, 6.13]}, "O": {"largest_shift_A": 0.09, "mean_PBEsol_born_charge_along_a_b_c_e": [-3.13, -3.13, -2.74]}}, "framework's_bonds": {"ideal": 48, "lost": 0, "new": 0}, "valence_edge": {"over_the_mean_potential_at_the_oxygen_cores_eV": 122.16, "elements'_shares": {"O": 0.99}}, "conduction_edge": {"over_the_mean_potential_at_the_oxygen_cores_eV": 124.64, "elements'_shares": {"Ti": 0.89, "Zr": 0.07}}}, "changes": {"from": "perovskite BaTiO₃, stress-free", "1000 over the mean static permittivity": {"r²SCAN+rVV10": -12.8, "PBEsol": -10.7, "LDA": -0.9, "methods_agree_on_the_sign": "yes"}, "the gap, in eV": {"r²SCAN+rVV10": -0.26, "PBEsol": -0.24, "LDA": -0.06, "HSE06": -0.26, "dielectric-dependent hybrid": -0.2, "methods_agree_on_the_sign": "yes"}}, "a_further_search": "A search three times as long as the first, from another seed, ended no more than 0.5 meV per formula unit lower in PBEsol.", "r²SCAN+rVV10_structure": {"cell_A": [[4.013, -4.013, 0.0], [0.0, 0.0, 8.291], [-8.028, -8.028, 0.0]], "fractional_positions": {"Ba": "0.5000 0.9919 0.7500; 0.5000 0.4919 0.7500; 0.0000 0.9938 0.5060; 0.0000 0.4938 0.5060; 0.5000 0.9964 0.2500; 0.5000 0.4964 0.2500; 0.0000 0.9938 0.9940; 0.0000 0.4938 0.9940", "Ti": "0.0000 0.2336 0.7500; 0.0000 0.7336 0.7500; 0.5000 0.2322 0.5044; 0.5000 0.7322 0.5044; 0.5000 0.2322 0.9956; 0.5000 0.7322 0.9956", "Zr": "0.0000 0.2495 0.2500; 0.0000 0.7495 0.2500", "O": "0.0000 0.0138 0.7500; 0.2483 0.2547 0.8728; 0.0000 0.5138 0.7500; 0.2483 0.7547 0.8728; 0.7517 0.2547 0.8728; 0.7517 0.7547 0.8728; 0.5000 0.0135 0.5045; 0.2483 0.2547 0.6272; 0.7517 0.2547 0.6272; 0.5000 0.5135 0.5045; 0.2483 0.7547 0.6272; 0.7517 0.7547 0.6272; 0.0000 0.0012 0.2500; 0.2597 0.2540 0.3814; 0.0000 0.5012 0.2500; 0.2597 0.7540 0.3814; 0.7403 0.2540 0.3814; 0.7403 0.7540 0.3814; 0.5000 0.0135 0.9955; 0.2597 0.2540 0.1186; 0.7403 0.2540 0.1186; 0.5000 0.5135 0.9955; 0.2597 0.7540 0.1186; 0.7403 0.7540 0.1186"}}, "notes_on_the_results": {"doubts": ["In r²SCAN+rVV10, PBEsol and the LDA the cell is polar, so its permittivity may be a frozen ferroelectric's, and far from that at room temperature."]}, "run_times": ["a search with the learned potential PET-MAD, 4 runs (20 to 40 atoms): 70 to 257 s each on 16 vCPUs (AMD EPYC, Intel Xeon).", "PBEsol relaxation in VASP, 7 runs (40 atoms): 359 to 801 s each on 32 vCPUs (AMD EPYC, Intel Xeon).", "PBEsol forces on displaced atoms in VASP, 3 runs (40 atoms): 1,100 to 1,924 s each on 32 vCPUs (AMD EPYC).", "r²SCAN+rVV10 relaxation in VASP (40 atoms): 1,527 s on 32 vCPUs (AMD EPYC).", "PBEsol permittivity and Born charges by perturbation theory in VASP, 2 runs (40 atoms): 2,678 to 3,157 s each on 32 vCPUs (AMD EPYC).", "r²SCAN+rVV10 forces on displaced atoms in VASP, 3 runs (40 atoms): 1,177 to 3,311 s each on 32 vCPUs (AMD EPYC, Intel Xeon).", "r²SCAN+rVV10 relaxation under constant forces in VASP (40 atoms): 1,910 s on 32 vCPUs (AMD EPYC).", "r²SCAN+rVV10 levels on a fine mesh in VASP (40 atoms): 447 s on 32 vCPUs (AMD EPYC).", "PBEsol relaxation under constant forces in VASP (40 atoms): 403 s on 32 vCPUs (AMD EPYC).", "PBEsol levels on a fine mesh in VASP, 2 runs (40 atoms): 360 to 461 s each on 32 vCPUs (AMD EPYC).", "LDA relaxation in VASP (40 atoms): 525 s on 32 vCPUs (AMD EPYC).", "LDA forces on displaced atoms in VASP, 2 runs (40 atoms): 179 to 1,157 s each on 32 vCPUs (AMD EPYC, Intel Xeon).", "LDA permittivity and Born charges by perturbation theory in VASP (40 atoms): 2,193 s on 32 vCPUs (AMD EPYC).", "LDA relaxation under constant forces in VASP (40 atoms): 365 s on 32 vCPUs (Intel Xeon).", "LDA levels on a fine mesh in VASP (40 atoms): 368 s on 32 vCPUs (AMD EPYC).", "HSE06 single point in VASP, 3 runs (20 to 40 atoms): 317 to 886 s each on 32 vCPUs (AMD EPYC).", "dielectric-dependent hybrid single point in VASP (40 atoms): 858 s on 32 vCPUs (AMD EPYC).", "PBEsol relaxation in VASP, 8 runs (20 atoms): 161 to 1,376 s each on 16 vCPUs (AMD EPYC, Intel Xeon).", "PBEsol forces on displaced atoms in VASP, 3 runs (20 atoms): 767 to 1,087 s each on 16 vCPUs (AMD EPYC).", "r²SCAN+rVV10 relaxation in VASP, 3 runs (20 atoms): 628 to 1,271 s each on 16 vCPUs (AMD EPYC, Intel Xeon).", "PBEsol permittivity and Born charges by perturbation theory in VASP, 2 runs (20 atoms): 784 to 1,120 s each on 16 vCPUs (AMD EPYC, Intel Xeon).", "r²SCAN+rVV10 forces on displaced atoms in VASP, 4 runs (20 atoms): 716 to 1,099 s each on 16 vCPUs (AMD EPYC).", "LDA relaxation in VASP, 2 runs (20 atoms): 174 to 296 s each on 16 vCPUs (AMD EPYC, Intel Xeon).", "LDA forces on displaced atoms in VASP, 2 runs (20 atoms): 508 to 547 s each on 16 vCPUs (AMD EPYC).", "PBEsol levels on a fine mesh in VASP, 2 runs (20 atoms): 147 to 291 s each on 16 vCPUs (AMD EPYC, Intel Xeon)."]}